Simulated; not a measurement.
{"formula": "Y2AuAl6Si4", "space_group": "R-3m", "property": "relaxed structure and formation energy", "method": {"name": "r²SCAN", "program": "our DFT code", "known_error": "On alloys and other crystals with few anions or none in our tests, it missed measured formation enthalpies by 0.05 eV per atom and volumes by 1.5% on average. Its competing phases and elements may have used any of our builds. Put on one zero, their energies agreed within 0.13 meV per atom in nine of ten, but about one magnetic run in fifty ended in another state."}, "notes": ["A learned potential took the relaxation's first steps, and DFT finished it. No distortion of lower symmetry was looked for, except any that an order of spins or orbitals brings, so the crystal may be unstable against one.", "The values with spin–orbit coupling rest on a further run, with no atom moved. All the others leave it out. In our tests on six compounds, our DFT code and VASP differed by 0.01 eV per atom on average in the coupling's effect on the formation energy.", "The hull is built from a list of measured and predicted phases of these elements, in the same method. Most of those were relaxed by a learned potential and then loosely by DFT, which in a few left the potential's cell as it was.", "In our tests the cohesive energies of 22 transition metals missed by 0.4 eV per atom on average, and a compound carries its elements' errors in proportion.", "The states at the Fermi level are averaged over about 0.1 eV.", "A label such as Al1 counts that element's sites, in the structure's order.", "The formation energy is relative to hcp Y (ferromagnetic in r²SCAN, unlike the real metal; the moments lower that metal by about 40 meV per Y atom), fcc Au, fcc Al and diamond Si.", "Our list of phases has no other structure of this formula, so none was compared."], "structure": {"cell": {"a": 4.182, "c": 50.526}, "sites": [["Y", "6c", 0, 0, 0.4343], ["Au", "3a", 0, 0, 0], ["Al", "6c", 0, 0, 0.0514], ["Al", "6c", 0, 0, 0.1852], ["Al", "6c", 0, 0, 0.3171], ["Si", "6c", 0, 0, 0.1354], ["Si", "6c", 0, 0, 0.2664]], "relaxed_in": "r²SCAN", "before_relaxation": {"source": "a calculated one, made by putting other elements into a structure from the Materials Project or the Crystallography Open Database and relaxing it with the learned potential PET-OMat", "space_group": "R-3m", "cell": {"a": 4.244, "c": 49.386}, "sites": [["Y", "6c", 0, 0, 0.4341], ["Au", "3a", 0, 0, 0], ["Al", "6c", 0, 0, 0.0535], ["Al", "6c", 0, 0, 0.1859], ["Al", "6c", 0, 0, 0.317], ["Si", "6c", 0, 0, 0.1351], ["Si", "6c", 0, 0, 0.2668]]}}, "values": {"formation_energy_eV_per_atom": -0.439, "energy_above_hull_meV_per_atom": 0, "cohesive_energy_eV_per_atom": 4.43, "band_gap_eV": 0.0, "states_at_fermi_level_per_eV_per_atom": 0.22, "unenhanced_sommerfeld_coefficient_mJ_per_K2_per_mol_of_atoms": 0.51, "density_g_per_cm3": 4.22, "volume_Å3_per_atom": 19.62, "magnetic_order": "none", "formation_energy_with_spin_orbit_eV_per_atom": -0.45, "band_gap_with_spin_orbit_eV": 0.0, "states_at_fermi_level_with_spin_orbit_per_eV_per_atom": 0.22, "dimensions_of_bonding": 3, "is_polar": false, "nearest_neighbours_Å": {"Al–Si": 2.5, "Au–Al": 2.55, "Y–Si": 2.96}, "neighbours": {"Y": "6 Si (3 at 2.96 and 3 at 2.97 Å) and 6 Al (3 at 3.39 and 3 at 3.48 Å)", "Au": "8 Al (6 at 2.55 and 2 at 2.60 Å) [cube]", "Al1": "3 Si at 2.54 Å, 1 Au at 2.60 Å, 3 Al at 3.00 Å and 3 Y at 3.48 Å", "Al2": "4 Si (3 at 2.50 and 1 at 2.52 Å), 3 Al at 3.05 Å and 3 Y at 3.39 Å", "Al3": "3 Au at 2.55 Å, 1 Si at 2.56 Å and 6 Al (3 at 2.92 and 3 at 3.00 Å)", "Si1": "4 Al (3 at 2.50 and 1 at 2.52 Å) and 3 Y at 2.97 Å", "Si2": "4 Al (3 at 2.54 and 1 at 2.56 Å) and 3 Y at 2.96 Å"}, "shortest_distances_of_other_pairs_Å": {"Si–Si": 3.98}, "lowest_mixture_of_other_formulas": [{"formula": "YAuAl4Si2", "space_group": "R-3m", "share_of_atoms": 0.615, "formation_energy_eV_per_atom": -0.453, "structure_is_by_analogy": true}, {"formula": "YAl2Si2", "space_group": "P-3m1", "share_of_atoms": 0.385, "formation_energy_eV_per_atom": -0.414, "structure_is_from": "the Materials Project"}], "energy_above_that_mixture_meV_per_atom": -1}, "notes_on_the_results": {"notes": ["The relaxed crystal is itself among the listed phases, one built by analogy with a form of Tb₂AuAl₆Si₄.", "No lower state came from starting with parallel or opposed spins."]}, "run_times": {"relaxation_and_ground_state": ["The learned potential PET-MAD, first guess at the structure, which DFT may not use (13 atoms): 14 s on 4 vCPUs (AMD EPYC).", "Our DFT code, r²SCAN single point, 8 runs (13 atoms): from 7 s (169 k-points, light settings) to 21 s (169 k-points, spin-polarised, light settings) on 4 vCPUs (AMD EPYC), summing to 98 s.", "Our DFT code, r²SCAN single point, 4 runs (26 atoms, spin-polarised, light settings): from 11 s (100 k-points) to 21 s (98 k-points) on 16 vCPUs (AMD EPYC), summing to 68 s.", "Our DFT code, r²SCAN relaxation, 2 runs (13 atoms, 4 steps): 9 s (196 k-points) and 12 s (361 k-points) on 16 vCPUs (AMD EPYC).", "Our DFT code, r²SCAN single point with band energies (13 atoms, 200 k-points, bands at 111 k-points): 11 s on 16 vCPUs (AMD EPYC).", "Our DFT code, r²SCAN single point with density of states (13 atoms, 100 k-points, 800-point k-mesh for the density of states): 8 s on 16 vCPUs (AMD EPYC).", "Our DFT code, r²SCAN+SOC single point with density of states (13 atoms, 100 k-points, 800-point k-mesh for the density of states): 19 s on 16 vCPUs (AMD EPYC).", "Together these used 41 vCPU-minutes."]}}